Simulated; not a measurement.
{"formula": "NiPt", "space_group": "Cm", "property": "magnetic ground state among collinear orders", "method": {"name": "r²SCAN", "program": "dft", "known_error": "On metals of V to Ni other than oxides and halides in our tests, it told rightly whether a magnet has a net moment or is an antiferromagnet in 82 of 96, made strong magnets' net moments 14% too large on average, and gave moments to 13 of 22 that have no magnetic order. Its competing phases and elements may have used any of our builds. Put on one zero, their energies agreed within 0.13 meV per atom in nine of ten, but about one magnetic run in fifty ended in another state."}, "notes": ["The moments are spins alone, and a site's is that within a sphere whose radius is about 0.4 of its atom's shortest bond.", "A label such as Ni1 counts that element's sites, in the structure's order.", "The values with spin–orbit coupling rest on a further run, with no atom moved and the spins started along c. All the others leave it out.", "Moments that are too large can reverse the polarisation's sign, as they do in iron.", "In our tests r²SCAN made most magnetic metals' net moments too large, a few by over half. A weak moment can be several times too large, and even a large one may not be real."], "caution": "Some of these results are doubtful; see the notes after them.", "structure": {"cell": {"a": 8.807, "b": 2.705, "c": 7.324, "beta": 114.31}, "sites": [["Ni", "2a", 0, 0, 0], ["Ni", "2a", 0.0038, 0, 0.4948], ["Ni", "2a", 0.3452, 0, 0.1724], ["Pt", "2a", 0.344, 0, 0.6644], ["Pt", "2a", 0.6618, 0, 0.3167], ["Pt", "2a", 0.6761, 0, 0.8504]], "relaxed_in": "r²SCAN", "starting_structure": "a calculated one from the Alexandria database"}, "values": {"magnetic_order": "ferromagnetic", "kind_of_order_is_decided_in_this_method": true, "net_moment_μB_per_formula_unit": 1.23, "magnetisation_T": 0.54, "site_moments_μB": {"Ni1": 0.91, "Ni2": 1.0, "Ni3": 1.05, "Pt1": 0.31, "Pt2": 0.34, "Pt3": 0.33}, "spin_polarisation_at_fermi_level_percent": -58, "with_spin_orbit": {"sizes_of_spin_moments_μB": {"Ni": {"from": 0.86, "to": 1.02}, "Pt": 0.3}, "net_spin_moment_μB_per_formula_unit": 1.16}, "without_it_on_the_same_k_points": {"sizes_of_spin_moments_μB": {"Ni": {"from": 0.89, "to": 1.04}, "Pt": 0.31}, "net_spin_moment_μB_per_formula_unit": 1.19}, "list_of_orders": [{"order": "parallel spins", "energy_meV_per_magnetic_atom": 0}, {"order": "spins opposed in none of the Ni2–Ni3 pairs at 2.58 Å, none of the Ni1–Ni3 pairs at 2.58 Å, none at 2.78 Å and all of the Ni1–Ni2 pairs at 3.71 Å", "energy_meV_per_magnetic_atom": 22}, {"order": "spins opposed in none of the Ni2–Ni3 pairs at 2.58 Å, all of the Ni1–Ni3 pairs at 2.58 Å, all at 2.78 Å and none of the Ni1–Ni2 pairs at 3.71 Å", "energy_meV_per_magnetic_atom": 47}, {"order": "spins opposed in all of the Ni2–Ni3 pairs at 2.58 Å, none of the Ni1–Ni3 pairs at 2.58 Å, none at 2.78 Å and none of the Ni1–Ni2 pairs at 3.71 Å", "energy_meV_per_magnetic_atom": 62}]}, "measured": ["Measured on NiPt (disordered, Fm-3m): saturation moment per atom 0.25 μB (disordered, vibrating sample magnetometer).", "Measured on Ni0.5Pt0.5 (alloy, Fm-3m): saturation moment per atom 0.22 μB (average moment per atom)."], "ground_state": {"method": "r²SCAN", "program": "dft", "energy_above_hull_meV_per_atom": 39}, "notes_on_the_results": {"notes": ["By their coarse meshes of k-points, the list's energies can be several meV off.", "The polarisation is averaged over about 0.1 eV, and is negative since it favours the minority spin.", "The crystal's relaxation moved far from the starting structure.", "The crystal lies 39 meV per atom above another structure of this formula, one from the Materials Project in space group P4/mmm.", "This is the lowest state found from 25 collinear starts. The list's distances and energies, per Ni, are from rougher runs with fewer k-points, on the structure relaxed from parallel spins. With the two compared states relaxed and with the full k-points, the best other state lies 23 meV per Ni higher. The list leaves out further states, from +50 up."]}}